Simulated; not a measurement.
{"formula": "TlAgSe2", "space_group": "P6_3/mcm", "property": "relaxed structure and ground state", "method": {"name": "PBE+D3", "program": "dft", "in_general": "The crystal is relaxed with density functional theory in a plane-wave PAW code, using PBE+D3, with spin. That is PBE, a GGA functional, with the D3(BJ) correction for dispersion forces. DFT starts from a learned potential's guess (PET-MAD or PET-OMat) where that lies near the starting structure, and from the starting structure too where the guess goes far. A few collinear magnetic orders are tried wherever a moment survives, and the relaxation keeps the starting symmetry unless such an order lowers it. All this is at 0 K, for perfectly ordered crystals, without zero-point energy, spin–orbit coupling or a Hubbard U."}, "caution": "Some of these results are doubtful; see the notes after them.", "structure": {"cell": {"a": 10.155, "c": 7.466}, "sites": [["Tl", "2a", 0, 0, 0.25], ["Tl", "4c", "1/3", "2/3", 0.25], ["Ag", "6g", 0.291, 0, 0.25], ["Se", "12i", 0.2023, 0.4046, 0]], "relaxed_in": "PBE+D3", "starting_structure": "a measured one from the Crystallography Open Database", "before_relaxation": {"space_group": "P-31m", "cell": {"a": 9.7, "c": 8.25}, "sites": [["Tl", "2e", 0, 0, 0.242], ["Tl", "4h", "1/3", "2/3", 0.242], ["Ag", "6k", 0.35, 0, 0.242], ["Se", "6i", 0.142, 0.858, 0], ["Se", "6j", 0.142, 0.858, 0.5]]}}, "values": {"volume_Å3_per_atom": 27.78, "density_g_per_cm3": 7.03, "formation_energy_eV_per_atom": 0.136, "band_gap_eV": 0.0, "magnetic_order": "none"}, "measured": ["The calculation began from the structure of COD 1509541 (Kristallografiya 10 199 1965)."], "notes_on_the_results": {"notes": ["Relaxed TlAgSe₂: space group P6_3/mcm, 24 atoms in the primitive cell, 27.78 Å³ per atom, 7.03 g/cm³", "The crystal began in space group P-31m with 24 atoms in the primitive cell, and ended within 0.03 Å of this higher symmetry.", "Neighbours: Tl1 has 3 Ag at 2.95 Å and 2 Tl at 3.73 Å. Tl2 has 6 Se at 2.97 Å and 3 Ag at 3.62 Å [TlSe₆ trigonal prism]. Ag has 4 Se at 2.58 Å and 3 Tl (1 at 2.95 and 2 at 3.62 Å) [AgSe₄, flat, with angles of 87, 93 and 174°]. Se has 2 Ag at 2.58 Å (134° apart) and 2 Tl at 2.97 Å.", "DFT ends in this structure both from the starting structure and from a learned potential's guess.", "Formation energy: 0.136 eV per atom, from hcp Tl (space group P6_3/mmc), fcc Ag (space group Fm-3m) and trigonal Se (space group P3_121).", "Magnetism: no moments. No lower state came from starting with parallel or opposed spins.", "Band gap (PBE+D3): none, so it is a metal. The density of states at the Fermi level, averaged over about 0.1 eV, is 0.62 per eV per atom."], "on_the_method": {"caveats": ["This structure dates from 1965 and is probably wrong: it has flat rings of six Se, and most of its Tl has no bond to Se."]}}, "run_times": {"this_calculation": ["The learned potential PET-MAD, first guess at the structure, which DFT may not use (24 atoms): 13 s on 4 vCPUs (AMD EPYC).", "PBE+D3 single point, 4 runs (24 atoms): from 23 s (80 k-points, light settings) to 64 s (24 k-points, spin-polarised) on 4 vCPUs (Intel Xeon), summing to 2.8 min.", "PBE+D3 single point, 9 runs (spin-polarised, light settings): from 9 s (24 atoms, 80 k-points) to 65 s (48 atoms, 24 k-points) on 16 vCPUs, summing to 3.9 min.", "PBE+D3 relaxation, 4 runs (24 atoms): from 12 s (36 k-points, 2 steps) to 24 s (36 k-points, 13 steps) on 16 vCPUs, summing to 78 s.", "PBE+D3 single point with band energies (24 atoms, 96 k-points, bands at 55 k-points): 16 s on 16 vCPUs (AMD EPYC).", "s-dftd3, D3 dispersion energies at several volumes (24 atoms): 1 s on 4 vCPUs (AMD EPYC).", "Together these used 1.7 vCPU-hours."]}}